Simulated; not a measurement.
{"formula": "Ba(BF4)2", "space_group": "C2/m", "property": "point defect", "of": {"defect": "F vacancy", "site": ["F", "8j", 0.1153, 0.2711, 0.5345]}, "method": {"name": "r²SCAN supercell at one k-point, searched from several starting structures in PBEsol, corrected for its size, and set against HSE06's band edges", "program": "VASP 6.6.1, with our DFT code for the band edges and the permittivity, and pydefect 0.10.1 for the correction", "known_error": "Seven anion vacancies' levels were 0.6 eV from measured ones on average; formation energies were 0.5 eV off for Schottky and Frenkel pairs, nearly all in halides, and a like calculation of neutral oxygen vacancies was 0.8 eV off."}, "notes": ["The remaining notes are on the crystal's structure and ground state.", "The gap of a halide in r²SCAN is typically 25 to 35% too narrow, by our tests."], "caution": "Some of these results are doubtful; see the notes after them.", "values": {"stable_charges": null, "transition_levels": null, "formation_energy_with_fermi_level_at_valence_band_top_eV": null, "formation_energy_with_fermi_level_in_mid_gap_eV": null}, "structure": {"cell": {"a": 12.531, "b": 5.024, "c": 4.746, "beta": 111.95}, "sites": [["Ba", "2a", 0, 0, 0], ["B", "4i", 0.3481, 0, 0.2873], ["F", "4i", 0.2293, 0, 0.1421], ["F", "4i", 0.4004, 0, 0.0686], ["F", "8j", 0.1153, 0.2711, 0.5345]], "relaxed_in": "r²SCAN", "starting_structure": "a measured one from the Crystallography Open Database"}, "ground_state": {"method": "r²SCAN", "program": "our DFT code", "energy_above_hull_meV_per_atom": 0, "magnetic_order": "none"}, "notes_on_the_results": {"notes": ["Charges from +1 to −3 were calculated, in a supercell of 55 atoms whose images lie 9.5 Å apart. There, at one mean-value k-point, away from Γ, VASP relaxed eleven defect structures with PBEsol, and then, with r²SCAN, the best at each charge that the defect held. A relaxation stops, often at its first step in the second functional, once it is predicted to gain under 4 meV more in the first or 8 meV in the second, and that gain is counted. One that runs out of steps may have up to 50 meV left. The size correction (after Kumagai and Oba) uses a static permittivity of 5.1 to 7.6 by axis. Of three sites it is on the one that is lowest at a charge of +1, by 0.37 and 0.46 eV in PBEsol. Its other charges were started only there, and on another site its levels may differ.", "The band edges are HSE06's, by our DFT code, 10.6 eV apart. Aligned by the mean electrostatic potential, HSE06's valence-band top lies 1.16 eV below r²SCAN's, and its conduction-band bottom 0.30 eV above r²SCAN's, whose gap is 9.16 eV with the supercell's settings. Unless it is said below, a deep level stays put while those edges move, so its depth changes by that edge's shift.", "The defect's levels aren't settled, since at a charge of −3 the whole cell rearranged. Started from the same rearrangement, the perfect supercell gains nothing that matters in PBEsol, so the rearrangement is the defect's own, and reaches too far for this cell.", "The study goes on without counting those runs of the defect, so none of the numbers below is settled. That leaves no calculated state at a charge of −3, though one there may be stable. It may lie far lower, so any formation energy below may be far too high, and any charge beyond those that were calculated is a guess. As the Fermi level rises through the gap, the defect's charge goes from +1 to 0, then −1. (+1/0) lies 7.67 eV above the valence-band top and 2.95 eV below the conduction-band bottom. (0/−1) lies 8.24 eV above the valence-band top and 2.39 eV below the conduction-band bottom. A missing state could only deepen the donor level.", "At a charge of +1, its nearest B (at first 1.40 Å away) moves about 0.9 Å outwards. At a charge of 0, with one unpaired electron and 68% of the atoms' spin on one B, its nearest B (at first 1.40 Å away) moves about 0.15 Å inwards. At a charge of −1, its nearest B (at first 1.40 Å away) moves about 0.4 Å inwards.", "Formation energy, not settled: −0.02 eV with the Fermi level in mid-gap (−5.34 eV at the valence-band top and −0.05 eV at the conduction-band bottom), under the conditions of growth that favour the defect most, with a chemical potential, counted from the element at 0 K, of −4.32 eV for F, in equilibrium with elemental B and solid Ba(BF₄)F from our own calculations. Under the conditions that favour it least, it costs 3.23 eV more. Where the energy is below zero, the defect would form until it had moved the Fermi level.", "At a charge of 0 the defect can capture a hole from the valence-band top, which frees 7.67 eV. Its luminescence isn't settled, since its levels aren't, so these numbers are only for information. The atoms then move, by 9.1 amu^½ Å in mass-weighted distance, and give 3.60 eV to phonons, so the emission peaks at 4.08 eV. Of that relaxation, 0.88 eV is the correction for the cell's size, mostly for the ions' polarisation beyond it. The motion and its forces are only those within the cell. By the forces that set off that motion, the phonons' mean energy is 80 meV, and so the Huang–Rhys factor is 45. That makes the band 1.26 eV wide at half its height in the cold, and 1.32 eV at 300 K. The two states' parabolas cross 1.2 eV up, which is the classical barrier to capture without light. Any error in HSE06's gap passes into these energies.", "At a charge of −3 at least one starting structure didn't settle, or rearranged the whole cell, and is left out.", "These further numbers aren't settled. A state at a charge of −3 isn't counted, since the whole cell rearranged. If it is counted, then by r²SCAN's own states, at +1, 0, −1, −2 and −3, the uncounted state at a charge of −3 misses being stable by 1.30 eV."]}, "run_times": {"this_property": ["Our DFT code, r²SCAN single point (11 atoms, 64 k-points): 7 s on 4 vCPUs (AMD EPYC).", "Our DFT code, HSE06 single point with band energies (11 atoms, 32 k-points, bands at 1 k-point): 20 s on 16 vCPUs (AMD EPYC).", "Our DFT code, r²SCAN single point with band energies (11 atoms, 147 k-points, bands at 4 k-points): 12 s on 4 vCPUs (AMD EPYC).", "Our DFT code, r²SCAN DFPT Γ-point phonons, permittivity and Born charges with their ground state (11 atoms, 64 k-points, further k-points of its own for the field's response): 14 s on 16 vCPUs (AMD EPYC).", "pydefect, finite-size charge corrections, 14 runs: 2 to 3 s each on 4 vCPUs (AMD EPYC), summing to 33 s.", "Its runs, timed or not, include those on the perfect crystal, and any on an element, but not those behind its hull of competing phases."]}}